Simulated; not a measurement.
{"formula": "K4La3CeS8", "space_group": "R-3m", "property": "electric field gradients and quadrupole couplings", "method": {"name": "r²SCAN+rVV10", "program": "dft", "known_error": "In our tests on 74 crystals, none a known magnet or with a U, 83 quadrupole couplings lay typically 10% from the measured ones, but small ones can be far off, and in four salts with nearly degenerate d orbitals Fe's Mössbauer splittings were mostly 1.6 to 3 times too large."}, "notes": ["The gradients are for atoms at rest. Vzz is the tensor's principal value of largest size. A coupling is the size of eQVzz/h, for the isotope's tabulated quadrupole moment Q (Stone, IAEA, INDC(NDS)-0833, 2021). A site's number counts its element's sites in the structure's order.", "Spin–orbit coupling is left out, which can move the gradients at and beside Ce. In our tests it moved some heavy elements' by next to nothing, and Bi's in Bi₂Se₃ by over half.", "The gradients are those of the magnetic state, whose order, uneven filling of the orbitals or slight distortion can give a site a gradient or an asymmetry that the structure's symmetry forbids. Where it makes a site's atoms differ, the largest is given. An NQR line leaves out the hyperfine field of that order, which would split it.", "The remaining notes are on the crystal's structure and ground state.", "r²SCAN leaves the 4f electron of trivalent Ce at the Fermi level, which can make an insulator a metal. A partly filled 4f shell has several states in r²SCAN, and a calculation can end in one that is up to 0.1 eV per atom above the lowest.", "r²SCAN+rVV10 can choose the wrong magnetic order, or give one to a crystal that really has none."], "caution": "The crystal's structure or ground state is in some doubt; see the notes after the results.", "structure": {"cell": {"a": 8.518, "c": 21.764}, "sites": [["K", "3a", 0, 0, 0], ["K", "9e", 0.5, 0, 0], ["La", "9d", 0.5, 0, 0.5], ["Ce", "3b", 0, 0, 0.5], ["S", "6c", 0, 0, 0.2375], ["S", "18h", 0.1654, 0.8346, 0.5705]], "relaxed_in": "r²SCAN+rVV10", "starting_structure": "a calculated one from the Alexandria database"}, "values": {"sites": {"K1": {"Vzz_1e21_V_per_m2": -1.04, "asymmetry": 0.0, "isotope": "39K", "quadrupole_coupling_size_MHz": 1.52, "highest_NQR_line_MHz": 0.762}, "K2": {"Vzz_1e21_V_per_m2": -1.14, "asymmetry": 0.08, "isotope": "39K", "quadrupole_coupling_size_MHz": 1.66, "highest_NQR_line_MHz": 0.83}, "La": {"Vzz_1e21_V_per_m2": 5.86, "asymmetry": 0.08, "Vzz_axis": "along c", "isotope": "139La", "quadrupole_coupling_size_MHz": 29.2, "highest_NQR_line_MHz": 6.26}, "Ce": {"Vzz_1e21_V_per_m2": null}, "S1": {"Vzz_1e21_V_per_m2": 0.44, "asymmetry": 0.0, "isotope": "33S", "quadrupole_coupling_size_MHz": 0.732, "highest_NQR_line_MHz": 0.366}, "S2": {"Vzz_1e21_V_per_m2": 0.38, "asymmetry": 0.69, "isotope": "33S", "quadrupole_coupling_size_MHz": 0.637, "highest_NQR_line_MHz": 0.343}}}, "ground_state": {"method": "r²SCAN+rVV10", "program": "dft", "energy_above_hull_meV_per_atom": 0, "magnetic_order": "ferromagnetic", "kind_of_order_is_decided_in_this_method": false}, "notes_on_the_results": {"notes": ["In 10²¹ V/m², Vzz comes out as +4.63 (asymmetry 0.00) at Ce. That isn't given as a value, since the f shell may be partly filled, and this calculation can't be relied on for which of its orbitals are filled.", "Among the atoms of La, Vzz lies along 3 different directions.", "The remaining notes are on the crystal's structure and ground state.", "The magnetic order is undecided, since the lowest states are too close to rank with confidence. The spins lie 8.5 Å or more apart and hardly couple, so they would be paramagnetic at all but the lowest temperatures.", "Beside the open 4f shell of trivalent Ce, the gap in r²SCAN+rVV10 usually opens at the 4f levels, and one of this size was typically a third of HSE06's in our tests."]}, "run_times": {"this_property": ["r²SCAN+rVV10 single point with electric field gradients (16 atoms, 128 k-points, spin-polarised): 22 s on 16 vCPUs (AMD EPYC)."]}}